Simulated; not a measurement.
{"material": "amorphous SiO₂/largely crystalline HfO₂ with an oxide layer of 75% Ta and 25% Y", "family": "dipole layers between amorphous silica and largely crystalline hafnia", "design": {"dopant": "Ta", "codopant": "Y", "share": 25}, "added_cations_1e14_per_cm2": {"Ta": 5.44, "Y": 1.81}, "method": "Learned potentials made this structure. NEP89 quenched the two films, and PET-MAD relaxed them, and then, with every mass set to 25 u, melted the middle of the stack at 5000 K, held it at 3200 K for 4.5 ps, cooled it to 1400 K in 9 ps and then to 100 K, and relaxed it. r²SCAN at 500 eV (PAW, Γ point, dipole correction) then relaxed it for up to 12 steps, towards 0.12 eV/Å. Atoms tagged 0 stayed where the potentials put them, and those tagged 2 moved as one body. The undoped stacks' and crystalline oxides' values were calculated beforehand in the DFT code, with the same PAW files. A threshold shift is the vacuum step of a blank, which is the same stack with a layer of HfO₂, less this stack's.", "check_against_measurements": "This method missed its check: for six elements, differences between mean shifts were 0.32 V off, where 0.25 was allowed and predicting no change gives 0.44. That supports a large change's direction, and not its size. The other quantities are unchecked. Measured with Y alone, in other stacks: −0.14 V for 0.1 nm of its oxide, and −0.22 V for 0.7 nm (Zheng et al., IEEE Transactions on Electron Devices, 2022).", "limits": "There is no silicon channel, gate metal or fixed charge, and the layer was put at the interface by hand. The potentials have no explicit long-range electrostatics. PET-MAD's energies favour large dipoles more than r²SCAN's do, so it probably exaggerates differences between layers. The slab's free faces can set its gap. The melt's height is fixed by an assumed volume for each oxide, which the added thickness mostly repeats.", "note": "This is one small glass. Its step scatters from glass to glass by 0.6 to 1.2 V, depending on the layer, so only the mean of many is a prediction. A state's shares are as the DFT code divides it among the atoms, and another division would give other shares.", "zero_of_the_shifts": "The blank only adds HfO₂ to HfO₂, which should shift nothing, yet its vacuum step lies 0.26 ± 0.05 V from that of the stack with no layer, for an unknown cause. So the zero of these shifts is unsure by about that much, and those from the blank were mostly more negative than the measured ones. This layer's mean shift is negative from the blank and positive from the stack with no layer, so the calculation doesn't show which way it moves a threshold.", "threshold_shift_of_all_cells_V": {"mean": -0.207, "standard_error": 0.069, "cells": 126, "mean_from_the_stack_with_no_layer": 0.056}, "r2SCAN": {"vacuum_step_hafnia_less_silica_eV": -2.12, "slab_gap_eV": 3.638, "highest_filled_state_shares": {"Si": 0.0, "O": 0.95, "Hf": 0.03, "Ta": 0.01, "Y": 0.0}, "lowest_empty_state_shares": {"Si": 0.0, "O": 0.34, "Hf": 0.08, "Ta": 0.58, "Y": 0.0}, "threshold_shift_V": 0.038, "largest_force_left_eV_per_angstrom": 0.511, "dopants": {"Ta": {"effective_coordination_number": 5.41, "oxygen_bond_angstrom": 1.984, "share_of_its_oxygens_on_Si": 0.11, "share_of_its_oxygens_on_Hf": 0.67}, "Y": {"effective_coordination_number": 5.47, "oxygen_bond_angstrom": 2.286, "share_of_its_oxygens_on_Si": 0.4, "share_of_its_oxygens_on_Hf": 0.3}}, "Si_O_Si_bridges": 44, "oxygens_on_one_Si": 8, "O_O_bonds": 0}, "structure_from_the_learned_potentials": {"cell_angstrom": [10.5, 10.5, 30.0], "elements": "Si Si Si O O Si O Si O O O O O Si O Si O Si O O O Si O O Si O O O O O Si Si Si O Si Si O Si O O O O Si O Si O O O O O Si Si O O O Si Si O O O Si O O Si O O O O O O O O Hf O O O Hf O O O O O O O O O O O Hf Hf O O O O Hf O Hf Hf Hf Hf Hf O O O O Hf O Hf O Hf Hf O O O O Hf O O Hf O Hf Hf Hf O O Hf Hf O Hf Hf O O O O Hf O O O O O O O O O O O O O O O O Ta O Ta O O Ta O O O Y O Ta O O O O Ta Y Ta", "tags": "10000010011110101010001000001111110011000001101000111111111011110110100012221221221222211111122111212121121212221121112221122111221221211122122111111111111111111111111111", "positions_angstrom": [[4.416, 6.605, 12.126], [4.351, 6.326, 9.048], [2.448, 8.462, 8.199], [2.838, 4.144, 6.359], [7.627, 9.33, 5.501], [5.653, 1.527, 7.948], [5.236, 0.66, 9.215], [7.677, 0.293, 6.195], [6.146, 0.677, 6.629], [2.423, 1.174, 20.221], [5.851, 9.358, 13.603], [3.862, 6.309, 10.603], [3.623, 7.607, 13.09], [7.079, 5.138, 6.301], [7.558, 9.319, 11.081], [1.261, 4.443, 6.608], [9.489, 4.039, 10.196], [0.442, 7.311, 6.549], [4.152, 9.836, 11.226], [1.574, 8.473, 6.815], [0.241, 3.421, 5.807], [9.214, 2.897, 6.124], [7.468, 2.861, 11.509], [8.537, 1.519, 5.464], [8.112, 7.9, 6.131], [5.745, 7.101, 8.889], [7.882, 7.853, 7.752], [10.353, 6.924, 8.0], [1.546, 3.621, 10.606], [9.861, 10.491, 12.134], [0.176, 7.495, 9.525], [9.036, 9.985, 10.782], [6.739, 2.109, 12.749], [0.461, 6.096, 10.307], [7.291, 6.694, 8.741], [4.309, 4.074, 7.037], [5.923, 7.168, 11.829], [7.413, 7.696, 11.492], [3.362, 9.729, 8.547], [4.557, 2.524, 7.349], [8.149, 4.062, 5.739], [8.451, 0.153, 7.613], [8.473, 1.536, 8.482], [9.744, 8.681, 10.116], [3.861, 0.105, 9.816], [7.405, 5.312, 7.893], [1.545, 8.335, 9.508], [3.285, 7.091, 8.113], [7.002, 2.208, 8.551], [9.685, 7.836, 5.697], [4.89, 10.268, 12.647], [8.882, 3.63, 11.64], [7.924, 6.743, 10.219], [4.403, 5.205, 12.988], [9.956, 2.675, 12.346], [0.15, 1.293, 12.762], [2.439, 2.386, 11.137], [8.985, 0.882, 9.907], [1.663, 1.433, 12.212], [4.376, 4.826, 8.472], [4.262, 3.621, 13.242], [5.806, 3.142, 13.585], [3.766, 2.975, 11.829], [0.503, 4.547, 9.783], [0.984, 4.418, 8.228], [2.844, 1.362, 9.958], [3.71, 0.096, 13.762], [9.368, 2.627, 7.722], [8.319, 7.568, 12.792], [7.318, 6.586, 5.566], [1.026, 5.926, 5.971], [5.529, 4.662, 6.111], [9.197, 1.212, 19.241], [3.784, 6.436, 22.713], [6.271, 1.19, 24.472], [3.784, 9.936, 22.715], [6.455, 2.812, 20.426], [6.313, 6.436, 22.515], [1.066, 6.432, 22.536], [5.056, 4.587, 20.678], [6.27, 4.687, 24.47], [3.471, 1.182, 24.533], [2.427, 4.697, 20.63], [8.711, 8.184, 24.536], [1.025, 4.683, 24.492], [6.271, 8.192, 24.465], [9.04, 2.929, 22.721], [8.596, 4.8, 12.756], [6.361, 10.093, 20.394], [3.966, 8.254, 19.069], [5.347, 8.251, 20.827], [6.111, 7.358, 15.276], [2.735, 6.301, 18.803], [6.313, 9.943, 22.511], [2.322, 6.433, 24.116], [7.701, 1.231, 20.659], [1.238, 6.43, 20.348], [9.102, 4.622, 19.316], [10.158, 1.181, 23.016], [2.69, 1.246, 15.121], [7.564, 9.934, 24.1], [8.045, 7.394, 20.121], [1.067, 9.934, 22.535], [4.816, 4.852, 17.315], [0.005, 10.074, 18.806], [2.322, 2.932, 24.115], [7.686, 4.56, 20.762], [10.155, 4.681, 23.018], [10.266, 8.357, 17.175], [7.563, 6.434, 24.102], [2.322, 9.933, 24.116], [9.04, 9.932, 22.719], [10.428, 8.257, 20.631], [7.865, 2.858, 18.75], [6.315, 2.932, 22.513], [1.388, 2.929, 20.397], [1.816, 9.654, 15.505], [10.365, 3.022, 19.078], [7.563, 2.93, 24.102], [3.471, 8.183, 24.532], [4.902, 4.686, 22.996], [3.454, 1.071, 18.276], [6.548, 6.274, 20.483], [1.068, 2.927, 22.534], [3.786, 2.934, 22.717], [6.475, 3.52, 17.3], [1.382, 9.891, 20.347], [9.266, 10.106, 15.405], [4.901, 8.187, 22.994], [4.903, 1.186, 22.996], [5.78, 1.007, 12.134], [1.027, 8.185, 24.493], [8.709, 4.68, 24.534], [7.218, 2.022, 16.212], [10.156, 8.184, 23.018], [10.414, 4.759, 20.924], [10.45, 1.145, 20.876], [8.053, 9.827, 19.143], [1.027, 1.185, 24.493], [8.713, 1.18, 24.534], [7.329, 5.23, 18.219], [9.041, 6.433, 22.724], [3.47, 4.685, 24.531], [5.21, 1.213, 20.941], [4.998, 10.08, 18.92], [2.764, 3.192, 18.674], [2.49, 8.138, 20.591], [5.276, 6.568, 18.992], [1.701, 1.145, 17.042], [9.332, 3.566, 15.358], [9.083, 6.588, 15.179], [0.388, 10.081, 16.644], [7.887, 1.482, 13.731], [8.858, 1.624, 15.414], [4.162, 1.083, 16.418], [3.275, 3.037, 14.392], [8.416, 5.038, 14.641], [4.523, 7.85, 17.092], [5.251, 2.721, 18.733], [7.62, 7.726, 17.53], [7.849, 8.518, 14.572], [10.175, 6.338, 18.905], [6.139, 6.642, 17.028], [0.327, 1.357, 14.404], [6.848, 4.946, 15.734], [9.614, 1.236, 17.155], [2.544, 9.674, 18.559], [9.22, 8.257, 18.831], [4.134, 8.554, 14.893], [3.821, 4.728, 19.053]]}, "structure_after_r2SCAN": {"cell_angstrom": [10.5, 10.5, 30.0], "elements": "Si Si Si O O Si O Si O O O O O Si O Si O Si O O O Si O O Si O O O O O Si Si Si O Si Si O Si O O O O Si O Si O O O O O Si Si O O O Si Si O O O Si O O Si O O O O O O O O Hf O O O Hf O O O O O O O O O O O Hf Hf O O O O Hf O Hf Hf Hf Hf Hf O O O O Hf O Hf O Hf Hf O O O O Hf O O Hf O Hf Hf Hf O O Hf Hf O Hf Hf O O O O Hf O O O O O O O O O O O O O O O O Ta O Ta O O Ta O O O Y O Ta O O O O Ta Y Ta", "tags": "10000010011110101010001000001111110011000001101000111111111011110110100012221221221222211111122111212121121212221121112221122111221221211122122111111111111111111111111111", "positions_angstrom": [[4.27, 6.758, 12.045], [4.351, 6.326, 9.048], [2.448, 8.462, 8.199], [2.838, 4.144, 6.359], [7.627, 9.33, 5.501], [5.653, 1.527, 7.948], [5.213, 0.676, 9.209], [7.677, 0.293, 6.195], [6.146, 0.677, 6.629], [2.203, 1.522, 19.906], [5.765, 9.557, 13.527], [3.769, 6.316, 10.556], [3.388, 7.747, 12.929], [7.079, 5.138, 6.301], [7.682, 9.25, 11.328], [1.261, 4.443, 6.608], [9.462, 4.033, 9.998], [0.442, 7.311, 6.549], [4.104, 9.863, 11.173], [1.574, 8.473, 6.815], [0.241, 3.421, 5.807], [9.214, 2.897, 6.124], [7.395, 3.03, 11.307], [8.537, 1.519, 5.464], [8.112, 7.9, 6.131], [5.745, 7.101, 8.889], [7.882, 7.853, 7.752], [10.353, 6.924, 8.0], [1.481, 3.66, 10.598], [9.988, 10.481, 12.081], [0.175, 7.5, 9.513], [9.076, 9.968, 10.802], [6.64, 2.255, 12.503], [0.426, 6.112, 10.314], [7.291, 6.694, 8.741], [4.309, 4.074, 7.037], [5.728, 7.39, 11.692], [7.28, 7.652, 11.527], [3.362, 9.729, 8.547], [4.557, 2.524, 7.349], [8.149, 4.062, 5.739], [8.451, 0.153, 7.613], [8.473, 1.536, 8.482], [9.717, 8.678, 10.067], [3.823, 0.141, 9.782], [7.405, 5.312, 7.893], [1.538, 8.342, 9.506], [3.285, 7.091, 8.113], [7.002, 2.208, 8.551], [9.685, 7.836, 5.697], [4.85, 10.428, 12.526], [8.862, 3.691, 11.455], [7.86, 6.751, 10.262], [4.394, 5.402, 12.932], [9.858, 2.641, 12.15], [0.119, 1.359, 12.684], [2.422, 2.472, 11.102], [8.92, 0.85, 9.925], [1.67, 1.595, 12.269], [4.376, 4.826, 8.472], [4.226, 3.823, 13.101], [5.755, 3.293, 13.377], [3.747, 3.151, 11.697], [0.476, 4.582, 9.742], [0.984, 4.418, 8.228], [2.799, 1.392, 9.965], [3.645, 0.315, 13.579], [9.368, 2.627, 7.722], [7.878, 7.239, 12.973], [7.318, 6.586, 5.566], [1.026, 5.926, 5.971], [5.529, 4.662, 6.111], [8.992, 1.547, 18.856], [3.558, 6.765, 22.334], [6.045, 1.519, 24.094], [3.558, 10.265, 22.336], [6.234, 3.136, 20.04], [6.088, 6.766, 22.137], [0.84, 6.761, 22.158], [4.827, 4.889, 20.311], [6.044, 5.017, 24.091], [3.246, 1.512, 24.154], [2.205, 5.046, 20.285], [8.485, 8.513, 24.157], [0.8, 5.012, 24.114], [6.045, 8.522, 24.087], [8.814, 3.258, 22.342], [8.747, 4.953, 12.444], [6.155, 10.423, 20.018], [3.74, 8.591, 18.752], [5.151, 8.576, 20.452], [5.778, 7.534, 14.982], [2.47, 6.628, 18.428], [6.087, 10.272, 22.133], [2.097, 6.762, 23.737], [7.483, 1.562, 20.252], [1.01, 6.763, 19.966], [8.867, 4.976, 18.949], [9.932, 1.51, 22.637], [2.544, 1.511, 14.834], [7.338, 10.264, 23.722], [7.847, 7.614, 19.664], [0.842, 10.264, 22.156], [4.572, 5.15, 16.955], [-0.188, 10.414, 18.418], [2.096, 3.261, 23.737], [7.469, 4.866, 20.412], [9.929, 5.01, 22.64], [10.047, 8.695, 16.808], [7.338, 6.763, 23.724], [2.097, 10.263, 23.738], [8.814, 10.261, 22.34], [10.19, 8.599, 20.234], [7.659, 3.211, 18.357], [6.089, 3.262, 22.134], [1.167, 3.27, 20.026], [1.681, 9.874, 15.247], [10.138, 3.369, 18.726], [7.337, 3.26, 23.723], [3.245, 8.512, 24.153], [4.676, 5.015, 22.618], [3.285, 1.412, 17.965], [6.33, 6.572, 20.103], [0.842, 3.257, 22.155], [3.56, 3.264, 22.338], [6.25, 3.814, 16.917], [1.166, 10.244, 19.981], [9.006, 10.387, 15.148], [4.675, 8.516, 22.616], [4.677, 1.515, 22.617], [5.671, 1.156, 11.892], [0.801, 8.514, 24.114], [8.484, 5.01, 24.155], [6.923, 2.221, 15.919], [9.93, 8.513, 22.639], [10.183, 5.109, 20.547], [10.231, 1.47, 20.496], [7.861, 10.114, 18.798], [0.801, 1.514, 24.114], [8.487, 1.509, 24.156], [7.032, 5.559, 17.916], [8.815, 6.762, 22.345], [3.244, 5.014, 24.152], [4.991, 1.537, 20.563], [4.81, 10.391, 18.56], [2.547, 3.524, 18.338], [2.254, 8.454, 20.255], [4.968, 6.837, 18.688], [1.537, 1.457, 16.717], [8.957, 3.812, 14.919], [9.041, 6.735, 15.138], [0.194, 10.439, 16.25], [7.746, 1.534, 13.442], [8.576, 1.966, 15.125], [4.008, 1.333, 16.145], [3.211, 3.289, 14.235], [8.2, 5.48, 14.219], [4.264, 8.146, 16.813], [5.039, 3.003, 18.357], [7.361, 8.064, 17.066], [7.648, 8.714, 14.646], [9.985, 6.663, 18.51], [5.85, 6.892, 16.713], [0.234, 1.489, 14.33], [6.674, 5.239, 15.412], [9.429, 1.584, 16.819], [2.354, 10.024, 18.27], [9.046, 8.582, 18.454], [3.824, 8.782, 14.692], [3.578, 5.086, 18.712]]}, "run_times": ["melt and quench of 2 cells with the learned potential PET-MAD, 64 runs (170 atoms): 2,291 to 6,774 s each on 4 vCPUs (AMD EPYC, Intel Xeon).", "r²SCAN relaxation, 128 runs (170 atoms): 118 to 1,296 s each on 16 vCPUs (AMD EPYC, Intel Xeon).", "HSE06 single point, 4 runs (170 atoms): 442 to 1,157 s each on 16 vCPUs (AMD EPYC)."]}